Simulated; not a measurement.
{"formula": "Pd2MnSn", "space_group": "Fm-3m", "property": "surface energy and work function", "of": {"face": "(1 1 1)", "terminations": ["Mn, with Pd at 0.92 Å beneath it as cut", "Pd, with Sn at 0.92 Å beneath it as cut"]}, "method": {"name": "r²SCAN on a slab", "program": "dft", "known_error": "In our r²SCAN tests on four faces of Fe and Ni, work functions were 0.25 to 1.0 eV too low, and Fe's mean surface energy matched measurement; other magnets' are untested."}, "notes": ["The slab was started in the crystal's magnetic order, and no other was tried at the face.", "The surface stress is rough: in our test on one face of a metal, it went from 0.8 to 1.9 N/m with the mesh and the thickness.", "The moments are sizes, for each element's outermost atoms, however deep those lie. Each is within a sphere whose radius is about 0.4 of its atom's shortest bond, so a change in that bond at the face changes the value by that alone.", "The cut breaks 22.6 Pd–Mn (2.77 Å), 17.0 Mn–Sn (3.19 Å), 17.0 Pd–Pd (3.19 Å) and 11.3 Pd–Sn (2.77 Å) bonds per nm², for the two new faces together.", "The slab's two sides differ, so its energy and stress are their means, and any pair of numbers is in the order of the terminations.", "The slab is bare and stoichiometric. A learned potential (PET-OMat) chose its cut and starting positions, from which r²SCAN relaxed it, with its middle held. A reconstruction may have been missed, and no other thickness was tried.", "The values leave out spin–orbit coupling.", "The remaining notes are on the crystal's structure and ground state.", "r²SCAN can give a metal moments that are too large, or that the real one lacks, and can choose the wrong order."], "values": {"mean_surface_energy_J_per_m2": 1.29, "work_function_eV": [3.7, 4.33], "mean_tensile_surface_stress_averaged_over_directions_N_per_m": 1.0, "outer_atoms_move_out_from_slab_middle_A": [{"Mn": -0.17}, {"Pd": -0.33}], "moment_within_spheres_of_topmost_atoms_μB": [{"Mn": 4.33}, {"Mn": 4.1}], "their_moment_within_spheres_in_the_crystal_μB": [{"Mn": 4.21}, {"Mn": 4.21}]}, "structure": {"cell": {"a": 6.39}, "sites": [["Pd", "8c", 0.25, 0.25, 0.25], ["Mn", "4a", 0, 0, 0], ["Sn", "4b", 0.5, 0.5, 0.5]], "relaxed_in": "r²SCAN", "starting_structure": "a measured one from the Crystallography Open Database", "slab": {"atoms": 12, "thickness_A": 11.1, "surface_cell": {"a": 4.52, "b": 4.52, "gamma": 120.0}}}, "ground_state": {"method": "r²SCAN", "program": "dft", "energy_above_hull_meV_per_atom": 0, "magnetic_order": "ferromagnetic"}, "notes_on_the_results": {"notes": ["Another cut of this face gives 1.34 J/m²."]}, "run_times": {"this_property": ["The learned potential PET-OMat, first guess at the structure, which DFT may not use (4 atoms): 10 s on 4 vCPUs (AMD EPYC).", "The learned potential PET-OMat, screening and relaxations of candidate slabs, 3 runs (at most 96 atoms): from 25 s (1 face) to 52 s (8 faces) on 16 vCPUs, summing to 1.9 min.", "r²SCAN relaxation in a fixed cell, 2 runs (spin-polarised, cell with vacuum): 4 s (20 atoms, 48 k-points, 5 steps) and 5 s (24 atoms, 40 k-points, 4 steps) on one H100 GPU.", "r²SCAN relaxation in a fixed cell, 3 runs (spin-polarised, cell with vacuum, 4 steps): from 21 s (12 atoms, 64 k-points) to 79 s (32 atoms, 32 k-points) on 16 vCPUs (AMD EPYC), summing to 2.0 min.", "r²SCAN single point, 5 runs (spin-polarised): from 46 s (4 atoms, 2,592 k-points) to 2.9 min (20 atoms, 108 k-points, cell with vacuum) on 4 vCPUs, summing to 7.8 min.", "r²SCAN single point, 4 runs (spin-polarised): from 22 s (12 atoms, 144 k-points, cell with vacuum) to 99 s (32 atoms, 72 k-points, cell with vacuum) on 16 vCPUs (AMD EPYC), summing to 3.5 min.", "r²SCAN single point (24 atoms, 84 k-points, spin-polarised, cell with vacuum): 5 s on one H100 GPU.", "Together these used 2.5 vCPU-hours and 13 s of an H100.", "These runs were for 5 cuts of its faces together."]}}